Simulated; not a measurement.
{"formula": "CrNi14Ge", "space_group": "P4/mmm", "property": "magnetocrystalline anisotropy and orbital moments", "method": {"name": "r²SCAN with spin–orbit coupling, in the projected form, by second variation, summed by tetrahedra", "program": "dft", "known_error": "On 20 ferromagnetic metals in our tests, given their measured structures and orders, it had the measured easy direction for 16 and the anisotropy constant within a factor of two for 10, but another order can reverse its sign. r²SCAN has no unique form for spins that can tilt. On 60 random magnets with small cells, in the DFT code but with smearing, older PAW data and coarser k-meshes, the spin–orbit part in its multicollinear form, which we trust less, differed from the projected form's by a median of 21%, and had the other sign for 6. In the projected form, second variation came within 10% of self-consistent runs for 56 of the 58 of those that had both."}, "notes": ["The anisotropy field is 2K/M, the magnetic hardness is √(K/μ₀M²), and the bound on the energy product is for a coercivity as large as that field.", "The anisotropy is for 0 K, and includes the dipolar energy. We haven't tested the orbital moments against measurements.", "The remaining notes are on the crystal's structure and ground state.", "r²SCAN puts the magnetic metals Cr, Fe and Co too low in energy beside many of their compounds, so one that has been made can seem unstable, most of all where that element is among its competing phases.", "r²SCAN can give a metal moments that are too large, or that the real one lacks, and can choose the wrong order."], "structure": {"cell": {"a": 4.964, "c": 7.023}, "sites": [["Cr", "1a", 0, 0, 0], ["Ni", "1b", 0, 0, 0.5], ["Ni", "1d", 0.5, 0.5, 0.5], ["Ni", "2e", 0, 0.5, 0.5], ["Ni", "2f", 0, 0.5, 0], ["Ni", "8r", 0.2498, 0.2498, 0.2547], ["Ge", "1c", 0.5, 0.5, 0]], "relaxed_in": "r²SCAN", "starting_structure": "a calculated one from the Alexandria database"}, "values": {"anisotropy_constant_MJ_per_m3": 0.1, "anisotropy_energy_meV_per_magnetic_atom": 0.0084, "easy_axis": "c", "direction_is_clear_of_the_k_point_error": true, "anisotropy_field_T": 0.75, "magnetic_hardness_parameter": 1.05, "bound_on_the_energy_product_kJ_per_m3": 23, "spin_magnetisation_T": 0.34, "orbital_moments_μB": {"spins along c": {"Cr": 0.003, "Ni1": 0.06, "Ni2": 0.059, "Ni3": 0.045, "Ni4": 0.023, "Ni5": 0.038}, "spins along a": {"Cr": 0.007, "Ni1": 0.072, "Ni2": 0.058, "Ni3": 0.048, "Ni4": 0.024, "Ni5": 0.036}}}, "ground_state": {"method": "r²SCAN", "program": "dft", "energy_above_hull_meV_per_atom": 31, "magnetic_order": "ferrimagnetic"}, "notes_on_the_results": {"notes": ["In the calculated order, spins are parallel out to 2.48 Å, and opposed in all of the Cr–Ni5 pairs at 2.50 Å and in none of the Ni5–Ni5 pairs at 3.45 Å. That leaves out the Ni atoms with smaller moments. An element's sites are numbered as they come in the structure. The real crystal's pattern can be another.", "Spin–orbit coupling is added to the collinear state by second variation. In r²SCAN the spin moments within atomic spheres are Cr −2.70, Ni1 0.97, Ni2 0.87, Ni3 0.75, Ni4 0.35, Ni5 0.58 μB. The magnetic atoms are taken to be those of Cr, Ni1, Ni2, Ni3 and Ni5.", "The easy axis is c. Spins at right angles to it, along a, cost 0.0084 meV per magnetic atom more, so K = 0.101 MJ/m³, to within about 0.039 from the k-points and how they are summed.", "In meV per magnetic atom, the energy along a less that along c is made of +0.0105 from spin–orbit coupling in second variation with smearing, +0.0034 from removing the smearing and −0.0056 from the dipolar fields between the atoms (without a sample's shape). Half the change in each element's spin–orbit energy is Cr −0.0027, Ni +0.0094, Ge +0.0035. That splits what two elements cause together equally between them, and would add up to the first part if second order were exact.", "Orbital moments are means over a site's atoms, projected on orthogonalised (Löwdin) atomic orbitals, in second variation, and positive where parallel to the atom's spin.", "The dipolar part is summed over the spin density of the run without spin–orbit coupling. It leaves out each atom's field on itself, taking an atom to be all the points that lie nearest to it.", "In its projected form, r²SCAN sees the spin density only along the direction that is being tested, so a tilt of the spins away from that direction has no exchange field.", "By the DFT code's own check, the state without spin–orbit coupling may be unstable. No lower one was sought, and it could have another anisotropy.", "The finest k-mesh has 1,728 points. The directions' energies are summed on it by tetrahedra, which have no smearing but converge more slowly with the k-mesh. The density, the spin and orbital moments and the elements' shares have a Gaussian smearing of 0.1 eV. The PAW data and the cutoff, of 528 eV, are the defaults of the DFT code."]}, "run_times": {"this_property": ["r²SCAN single point (16 atoms, 216 k-points, spin-polarised): 54 s on 4 vCPUs (Intel Xeon).", "NumPy and SciPy, dipolar sum over the spin density: 14 s on 4 vCPUs (Intel Xeon).", "r²SCAN single point with force-theorem magnetic anisotropy, continued from the converged state (16 atoms, 216 k-points, 1,728-point k-mesh for the non-self-consistent bands, spin-polarised): 8.8 min on 4 vCPUs (Intel Xeon).", "Together these used 40 vCPU-minutes."]}}